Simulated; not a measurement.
{"formula": "Na2SrZrCl8", "space_group": "P2/m", "property": "refractive index and optical absorption", "method": {"name": "r²SCAN+rVV10 by independent particles, moved to HSE06's gap, without excitons, local fields, phonons or spin–orbit coupling", "program": "dft", "known_error": "In our tests on 54 crystals with direct gaps over 1.2 eV, it missed the refractive index measured below the gap by 3% on average, while Abbe numbers were about a quarter too high, and absorption near the edge was often only half the measured."}, "notes": ["The onsets share the error of HSE06's gap. In our tests on 150 semiconductors to which it gave 1 to 4 eV, HSE06 missed the measured gap by 0.3 eV on average, and was up to about 1 eV too narrow in ionic ones.", "The remaining notes are on the crystal's structure and ground state.", "The gap of a halide in r²SCAN+rVV10 is typically 25 to 35% too narrow, by our tests."], "structure": {"cell": {"a": 6.136, "b": 8.33, "c": 6.43, "beta": 91.02}, "sites": [["Na", "2i", 0, 0.2462, 0], ["Sr", "1g", 0.5, 0, 0.5], ["Zr", "1h", 0.5, 0.5, 0.5], ["Cl", "2m", 0.2294, 0, 0.155], ["Cl", "2n", 0.2617, 0.5, 0.1864], ["Cl", "4o", 0.2691, 0.2875, 0.6533]], "relaxed_in": "r²SCAN+rVV10", "starting_structure": "a calculated one from the Alexandria database"}, "values": {"refractive_index_at_long_wavelengths": 1.73, "electronic_permittivity": 2.98, "refractive_index_at_589_nm": 1.76, "refractive_index_at_589_nm_by_polarisation": {"at 38° from a": 1.74, "along b": 1.76, "at 39° from c": 1.78}, "birefringence_at_long_wavelengths": 0.038, "birefringence_at_589_nm": 0.043, "abbe_number": 28, "onset_of_direct_absorption_at_1_per_μm_eV": 4.29, "onset_above_band_gap_eV": 0.36, "onset_of_direct_absorption_at_10_per_μm_eV": 4.87, "direct_absorption_at_589_nm_per_μm": 0, "efficiency_of_an_ideal_solar_cell_0.5_μm_thick_by_direct_absorption_percent": 0.0}, "ground_state": {"method": "r²SCAN+rVV10", "program": "dft", "energy_above_hull_meV_per_atom": 62, "magnetic_order": "none"}, "notes_on_the_results": {"notes": ["Every transition is moved up by 0.91 eV, which makes the least direct gap 3.93 eV, as in HSE06. That is also its band gap.", "The transition across r²SCAN+rVV10's least direct gap, at Γ, is forbidden or nearly so: its Kane energy 2|p|²/m is under 0.01 eV. The first transition at that point whose mean Kane energy is 1 eV or more lies 2.02 eV higher.", "Direct absorption that is under 1 per μm, but can still matter in a thick piece, begins at the least direct gap of 3.93 eV.", "Some polarisation reaches 1 per μm at 4.23 eV, and at 4.63 eV all of them do, a spread of 0.39 eV. The first polarisation lies at 28° from c and the last at 32° from c, 60° apart. In between, the strongest absorption falls back to 1.5 per μm, at 4.44 eV.", "Up to 11 eV, the mean ε₂, smoothed by 0.1 eV, has 5 peaks, of which the lowest in energy and the most prominent are 3.6 at 5.7 eV, 3.5 at 8.5 eV, 4.0 at 9.2 eV and 3.4 at 10.7 eV."]}, "run_times": {"this_property": ["HSE06 single point with band energies (12 atoms, 3×3×3 k-mesh, bands at 9 k-points): 23 s on 16 vCPUs (Intel Xeon).", "r²SCAN+rVV10 single point with independent-particle optics (12 atoms, 60 k-points, 117 bands, k·p interpolation between the k-points): 59 s on 4 vCPUs (Intel Xeon).", "r²SCAN+rVV10 single point with independent-particle optics (12 atoms, 60 k-points, 1 k-point for the optics, 36 empty bands): 36 s on 4 vCPUs (Intel Xeon).", "Together these used 12 vCPU-minutes."]}}